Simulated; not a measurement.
{"formula": "SrFe2P2", "space_group": "I4/mmm", "property": "altermagnetism and spin splitting", "method": {"name": "r²SCAN", "program": "dft", "known_error": "Its classing of a given order agreed with a second analysis for all 137 antiferromagnets in our tests, so it is as sure as the calculated order and structure."}, "notes": ["In the calculated order, spins are opposed in half of the Fe–Fe pairs at 2.72 Å and in all at 3.85 Å. The real crystal's pattern can be another.", "The remaining notes are on the crystal's structure and ground state.", "In square sheets of Fe in tetrahedra, r²SCAN gives moments that are too large, and often a gap. Real crystals with such sheets are mostly metals, with smaller moments or, as in FeSe and LiFeAs, no magnetic order.", "r²SCAN can give a metal moments that are too large, or that the real one lacks, and can choose the wrong order."], "caution": "The crystal's structure or ground state is in some doubt; see the notes after the results.", "values": {"is_altermagnet": false, "largest_spin_moment_within_a_sphere_μB": 2.43}, "structure": {"cell": {"a": 3.846, "c": 11.981}, "sites": [["Sr", "2a", 0, 0, 0], ["Fe", "4d", 0, 0.5, 0.25], ["P", "4e", 0, 0, 0.3536]], "relaxed_in": "r²SCAN", "starting_structure": "a calculated one from the Materials Project"}, "ground_state": {"method": "r²SCAN", "program": "dft", "energy_above_hull_meV_per_atom": 0, "magnetic_order": "antiferromagnetic"}, "notes_on_the_results": {"notes": ["It isn't an altermagnet, since a translation takes one spin's atoms to the other's, which makes the two spins' bands the same at every k-point. None of the orders that were searched is one.", "The remaining notes are on the crystal's structure and ground state.", "In its magnetic order, a distortion strains the crystal by up to 1.6%, which is averaged out in the structure that is given."]}}